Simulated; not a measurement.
{"formula": "LaMg2NbN4", "space_group": "Pmn2_1", "property": "point defect", "of": {"defect": "Al on Mg's site"}, "method": {"name": "HSE06 supercell at one k-point, with the atoms held where r²SCAN left them after a search in PBEsol, and corrected for its size", "program": "VASP 6.6.1, with our DFT code for the band gap and the permittivities, and pydefect 0.10.1 for the correction"}, "notes": ["Charges from +1 to −1 were calculated, in a supercell of 64 atoms whose images lie 10.9 Å apart. There, at one mean-value k-point, away from Γ, VASP relaxed ten defect structures with PBEsol, and then, with r²SCAN, the best at each charge that the defect held. A relaxation stops, often at its first step in the second functional, once it is predicted to gain under 4 meV more in the first or 8 meV in the second, and that gain is counted. One that runs out of steps may have up to 50 meV left. The size correction (after Kumagai and Oba) uses a static permittivity of 11.6 to 15.5 by axis.", "Only the nearest neighbours are listed, so longer bonds may be left out.", "The remaining notes are on the crystal's structure and ground state.", "The gap in r²SCAN is typically 20 to 30% too narrow, by our tests."], "caution": "Some of these results are doubtful; see the notes after them.", "structure": {"cell": {"a": 7.4, "b": 5.938, "c": 5.465}, "sites": [["La", "2a", 0, 0.1776, 0], ["Mg", "4b", 0.2493, 0.3316, 0.4846], ["Nb", "2a", 0, 0.8056, 0.4797], ["N", "2a", 0, 0.1352, 0.5322], ["N", "2a", 0, 0.786, 0.1245], ["N", "4b", 0.2162, 0.6608, 0.6055]], "relaxed_in": "r²SCAN", "starting_structure": "a calculated one from the Alexandria database"}, "values": {"host_band_gap_eV": 3.5, "stable_charges": [1, 0], "further_charges_may_be_stable": true, "transition_levels": [{"charges": "+1/0", "above_valence_band_eV": null, "below_conduction_band_eV": null}]}, "ground_state": {"method": "r²SCAN", "program": "our DFT code", "energy_above_hull_meV_per_atom": 10, "magnetic_order": "none"}, "notes_on_the_results": {"notes": ["VASP then ran HSE06 on three of the defect's structures and on the perfect cell, with the atoms held. Those are the states that were stable in r²SCAN or might become so, and the hybrid hasn't tested any other charge. The valence-band top is the perfect cell's highest level, moved by r²SCAN's step from its k-point to the true top, and the gap of 3.5 eV is HSE06's by our DFT code.", "As the Fermi level rises through the gap, the defect's charge goes from +1 to 0. (+1/0) isn't settled: at a charge of 0, the study in r²SCAN, with self-interaction taken out, traps its electron, and the hybrid binds it less than that study does, and by under 0.6 eV if at all, on a structure from that study. It isn't known whether the defect can turn negative.", "Counting from the valence-band top, the study from r²SCAN's energies, in the same gap, has (+1/0) at 3.09 eV. That study's energy at a charge of 0 isn't plain r²SCAN's, whose self-interaction tends to spread a carrier. The trapped electron's energy is taken from its orbital, as calculated in the same structure without that carrier. Not all of that study's levels are settled.", "At a charge of +1, it has 4 N at 1.89 to 1.98 Å, where Mg had 4 N at 2.08 to 2.20 Å.", "With self-interaction taken out, the study in r²SCAN traps an electron 0.41 eV from the conduction-band bottom, at a charge of 0. Methods can differ by half an eV or more on such a carrier, even on one structure.", "Much of the conduction-band bottom lies on La, whose 4f levels r²SCAN misplaces, so the defect's levels are less sure than usual.", "These further numbers aren't settled. A state at a charge of 0 isn't counted, since a carrier is bound less than in r²SCAN with its self-interaction taken out. If it is counted, then by HSE06's own states, at +1 and 0, (+1/0) lies 0.14 eV below the conduction-band bottom. The energy of so spread an electron depends on the cell. At its one k-point, the perfect crystal's lowest empty level lies 0.34 eV above the conduction-band bottom, and the electron gains up to 0.14 eV by exchange with itself.", "No starting structure put a second electron into the first one's distortion, so a state with two may lie lower than any here, which would deepen its level or add one.", "HSE06 often makes so wide a gap too narrow, by a few tenths of an eV or, in the widest, by over 2 eV, so levels may lie further from one edge or both than is given, and one just inside the true gap may be missed."], "on_the_method": {"known_error": "Twenty donors' levels were 0.13 eV from measured ones on average, but the eight deeper than 0.1 eV were 0.3 off and the worst 1.2."}}, "run_times": {"this_property": ["Our DFT code, r²SCAN single point (16 atoms, 36 k-points): 10 s on 4 vCPUs (AMD EPYC).", "Our DFT code, HSE06 single point with band energies (16 atoms, 54 k-points, bands at 2 k-points): 1.7 min on 16 vCPUs (Intel Xeon).", "Our DFT code, r²SCAN single point with band energies (16 atoms, 72 k-points, bands at 4 k-points): 28 s on 4 vCPUs (Intel Xeon).", "Our DFT code, r²SCAN DFPT Γ-point phonons, permittivity and Born charges with their ground state (16 atoms, 36 k-points, further k-points of its own for the field's response): 41 s on 16 vCPUs (Intel Xeon).", "pydefect, finite-size charge corrections, 19 runs: 2 to 5 s each on 4 vCPUs, summing to 53 s.", "Its runs, timed or not, include those on the perfect crystal, and the semilocal search for the defect's structures."]}}